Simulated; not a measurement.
{"formula": "C21H14N2O", "space_group": "P2_1", "property": "band gap", "method": {"name": "HSE06, without phonons or spin–orbit coupling, but for the values that name the coupling", "program": "dft", "known_error": ""}, "notes": ["Coordinates of k are in the reciprocal axes of the conventional cell."], "structure": {"cell": {"a": 8.965, "b": 6.11, "c": 13.565, "beta": 91.81}, "sites": [["C", "2a", 0.0374, 0.0009, 0.2967], ["C", "2a", 0.0606, 0.6752, 0.4015], ["C", "2a", 0.0868, 0.1929, 0.5763], ["C", "2a", 0.1088, 0.1667, 0.2427], ["C", "2a", 0.1279, 0.8328, 0.3408], ["C", "2a", 0.1201, 0.5, 0.6897], ["C", "2a", 0.1303, 0.4978, 0.009], ["C", "2a", 0.1338, 0.4902, 0.9079], ["C", "2a", 0.1761, 0.3593, 0.6201], ["C", "2a", 0.2039, 0.6663, 0.0621], ["C", "2a", 0.2122, 0.6496, 0.8543], ["C", "2a", 0.2185, 0.6458, 0.7489], ["C", "2a", 0.2599, 0.1612, 0.229], ["C", "2a", 0.2826, 0.8296, 0.324], ["C", "2a", 0.283, 0.8217, 0.0126], ["C", "2a", 0.2911, 0.816, 0.9088], ["C", "2a", 0.3187, 0.7827, 0.7044], ["C", "2a", 0.3475, 0.9888, 0.2682], ["C", "2a", 0.3777, 0.9694, 0.8575], ["C", "2a", 0.3947, 0.9491, 0.7581], ["C", "2a", 0.3888, 0.5681, 0.5607], ["H", "2a", 0.0426, 0.3013, 0.2132], ["H", "2a", 0.0703, 0.3713, 0.0475], ["H", "2a", 0.0773, 0.3584, 0.8686], ["H", "2a", 0.1278, 0.5427, 0.4321], ["H", "2a", 0.1368, 0.0783, 0.5257], ["H", "2a", 0.1991, 0.6731, 0.1419], ["H", "2a", 0.3123, 0.2904, 0.1875], ["H", "2a", 0.3491, 0.7007, 0.3583], ["H", "2a", 0.3415, 0.9513, 0.0526], ["H", "2a", 0.367, 0.2501, 0.5508], ["H", "2a", 0.4142, 0.8823, 0.5745], ["H", "2a", 0.4349, 0.0988, 0.8985], ["H", "2a", 0.4661, 0.9838, 0.2549], ["H", "2a", 0.467, 0.0596, 0.7192], ["O", "2a", 0.4808, 0.5674, 0.4944], ["N", "2a", 0.3246, 0.3769, 0.59], ["N", "2a", 0.3505, 0.761, 0.6038]], "relaxed_in": "r²SCAN+rVV10", "starting_structure": "a measured one from the Crystallography Open Database"}, "values": {"band_gap_eV": 3.21, "gap_type": "indirect, but nearly direct", "valence_top_at": "zone-boundary point k = (0.5, 0, 0)", "conduction_bottom_at": "Γ", "least_direct_gap_eV": 3.23, "least_direct_gap_at": "Γ", "band_gap_with_spin_orbit_eV": 3.21}, "ground_state": {"method": "r²SCAN+rVV10", "program": "dft", "energy_above_hull_meV_per_atom": 165, "band_gap_eV": 2.56, "magnetic_order": "none"}, "notes_on_the_results": {"notes": ["Spin–orbit coupling doesn't change the gap in r²SCAN on this structure, and so is taken not to change HSE06's.", "The remaining notes are on the crystal's structure and ground state.", "Its volume ends 6% smaller than in the measured structure from which it began. The calculation leaves out thermal and zero-point expansion."]}, "run_times": {"this_property": ["HSE06 single point with band energies (76 atoms, 18 k-points, bands at 7 k-points): 75 s on 32 vCPUs (Intel Xeon).", "r²SCAN single point, 2 runs (76 atoms): 6 s (12 k-points) and 53 s (48 k-points) on 16 vCPUs.", "r²SCAN single point with band energies, 2 runs (76 atoms, 12 k-points): 20 s (bands at 43 k-points) and 28 s (bands at 31 k-points) on 16 vCPUs.", "r²SCAN+SOC single point with band energies (76 atoms, 12 k-points, with a search for the band edges over many further k-points): 5.9 min on 16 vCPUs (Intel Xeon).", "Together these used 2.7 vCPU-hours.", "Of these, the runs added for a study of the band edges with spin–orbit coupling (methods run: r²SCAN, r²SCAN+SOC) used 2.1 vCPU-hours.", "A calculation may also rest on runs that weren't added for it."]}}